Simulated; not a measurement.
{"formula": "Ni2HfGa", "space_group": "Fm-3m", "property": "relaxed structure and ground state", "method": {"name": "LDA", "program": "dft", "in_general": "The crystal is relaxed with density functional theory in a plane-wave PAW code, using LDA, the local density approximation, with spin. DFT starts from a learned potential's guess (PET-MAD or PET-OMat) where that lies near the starting structure, and from the starting structure too where the guess goes far. A few collinear magnetic orders are tried wherever a moment survives, and the relaxation keeps the starting symmetry unless such an order lowers it. All this is at 0 K, for perfectly ordered crystals, without zero-point energy, spin–orbit coupling, a Hubbard U or long-range dispersion forces.", "caveats": ["Its PAW files were made for PBE, and in tests two programs' LDA formation energies typically differed by 0.01 eV per atom, and by 0.02 in oxides."]}, "values": {"volume_Å3_per_atom": 13.09, "density_g_per_cm3": 11.59, "formation_energy_eV_per_atom": -0.6, "band_gap_eV": 0.0, "magnetic_order": "none"}, "structure": {"cell": {"a": 5.939}, "sites": [["Ni", "8c", 0.25, 0.25, 0.25], ["Hf", "4a", 0, 0, 0], ["Ga", "4b", 0.5, 0.5, 0.5]], "relaxed_in": "LDA", "starting_structure": "a measured one from the Crystallography Open Database", "before_relaxation": {"space_group": "Fm-3m", "cell": {"a": 6.045}, "sites": [["Ni", "8c", 0.25, 0.25, 0.25], ["Hf", "4a", 0, 0, 0], ["Ga", "4b", 0.5, 0.5, 0.5]]}}, "measured": ["Measured at an unlisted temperature: a = 6.045 Å (Materials Letters 1, 90, 1983; COD 1523077). The relaxed volume is 5.2% smaller."], "notes_on_the_results": {"notes": ["Relaxed Ni₂HfGa: space group Fm-3m, 4 atoms in the primitive cell, 13.09 Å³ per atom, 11.59 g/cm³", "Neighbours: Ni has 4 Hf at 2.57 Å, 4 Ga at 2.57 Å and 6 Ni at 2.97 Å. Hf has 8 Ni at 2.57 Å and 6 Ga at 2.97 Å. Ga has 8 Ni at 2.57 Å and 6 Hf at 2.97 Å.", "Formation energy: −0.600 eV per atom, from ferromagnetic fcc Ni (space group Fm-3m), hcp Hf (space group P6_3/mmc) and α-Ga (space group Cmce).", "Magnetism: no moments. No lower state came from starting with parallel or opposed spins.", "Band gap (LDA): none, so it is a metal. The density of states at the Fermi level, averaged over about 0.1 eV, is 0.71 per eV per atom."]}, "run_times": {"this_calculation": ["LDA single point, 16 runs: from 3 s (4 atoms, 9×9×9 k-mesh, spin-polarised, light settings) to 14 s (8 atoms, 432 k-points, spin-polarised, light settings) on 4 vCPUs, summing to 2.0 min.", "LDA relaxation, 2 runs (4 atoms): 5 s (9×9×9 k-mesh, 5 steps) and 19 s (16×16×16 k-mesh, 4 steps) on 4 vCPUs.", "LDA single point with band energies (4 atoms, 1,024 k-points, bands at 145 k-points): 7 s on 4 vCPUs (Intel Xeon).", "Together these used 10 vCPU-minutes."]}}